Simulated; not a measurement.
{"formula": "Ni2SnSb", "space_group": "P-6m2", "property": "orbital make-up of the electronic states", "method": {"name": "r²SCAN, with Löwdin's projections of the states", "program": "our DFT code", "known_error": "In our tests on 61 crystals, our DFT code and VASP agreed within 0.05 eV on a centre and 1 point on a share nine times in ten, but another choice of orbitals often changes a share by 10 to 60% of itself, and typically moves a centre by 0.1 eV, or by 0.3 for an early metal's d and 0.7 for a metal's p."}, "notes": ["Our DFT code projects the states on free atoms' orbitals, made orthogonal by Löwdin's method, and our own script averages over energy, so counts and shares are approximate.", "A shell's centre is the mean energy of the middle 80% of its filled states, over all its element's atoms, and its marks are the means around their 10% and 90% points. Its count includes its share of the bonds, so a formally empty shell has one too.", "Energies are from the Fermi level, and states are counted down to −12 eV, or −17 for Sn 5s, Sn 5p, Sb 5s and Sb 5p. A shell may have gaps between its marks, so its centre is a mean and needn't be a level. Weight in a distant band can pull a mark far out, and the centre too.", "Densities of states are of both spins, and are converged to about 5%, except beside narrow peaks and in dips. Those at the Fermi level are averaged over about 0.1 eV, so beside a steep edge they take in its tail.", "The rest of the states lies in shells that aren't named, such as most elements' outer s, or in no orbital, as between the atoms. Most metals' empty p shells aren't projected on, so their neighbours' counts and shares take in part of that weight.", "These states are calculated without spin–orbit coupling, which would split Sb 5p and Sn 5p."], "values": {"filled_shells": {"Ni 3d": {"electrons_per_atom": 8.9, "centre_eV": -2.16, "lower_mark_eV": -3.7, "upper_mark_eV": -1.0}, "Sn 5s": {"electrons_per_atom": 1.5, "centre_eV": -7.6, "lower_mark_eV": -10.0, "upper_mark_eV": -3.4}, "Sn 5p": {"electrons_per_atom": 2.7, "centre_eV": -3.54, "lower_mark_eV": -8.0, "upper_mark_eV": -1.0}, "Sb 5s": {"electrons_per_atom": 1.7, "centre_eV": -9.91, "lower_mark_eV": -11.8, "upper_mark_eV": -4.7}, "Sb 5p": {"electrons_per_atom": 3.5, "centre_eV": -3.9, "lower_mark_eV": -7.1, "upper_mark_eV": -1.0}}, "states_at_the_fermi_level_per_eV_per_atom": 0.49, "mean_states_per_eV_per_atom_in_ranges_from_the_fermi_level": {"−1.5 to 0 eV": 0.88, "−0.3 to 0 eV": 0.49, "0 to 0.3 eV": 0.47, "0 to 1.5 eV": 0.39}, "shares_at_the_fermi_level_percent": {"Ni 3d": 57, "Sb 5p": 20, "Sn 5p": 14, "Sn 5s": 3, "Sb 5s": 2, "the rest": 5}, "states_at_the_fermi_level_per_eV_per_atom_of_its_element": {"Ni 3d": 0.55, "Sn 5s": 0.053, "Sn 5p": 0.27, "Sb 5s": 0.039, "Sb 5p": 0.39}}, "structure": {"cell": {"a": 3.939, "c": 5.057}, "sites": [["Ni", "2g", 0, 0, 0.2528], ["Sn", "1c", "1/3", "2/3", 0], ["Sb", "1f", "2/3", "1/3", 0.5]], "relaxed_in": "r²SCAN", "starting_structure": "a calculated one, made by putting other elements into a structure from the Materials Project or the Crystallography Open Database and relaxing it with the learned potential PET-OMat"}, "ground_state": {"method": "r²SCAN", "program": "our DFT code", "energy_above_hull_meV_per_atom": 0, "magnetic_order": "none"}, "notes_on_the_results": {"notes": ["Within 1.5 eV of the Fermi level the density of states, per eV and atom and averaged over about 0.1 eV, is highest (2.17) at −1.35 eV. It stays above half of that from −2.88 to −1.18 eV, which reaches beyond those 1.5 eV. Within 1.5 eV of the Fermi level it is lowest (0.32) at +0.60 eV."]}, "run_times": {"this_property": ["Our DFT code, r²SCAN single point with density of states (4 atoms, 700 k-points, 4,693-point k-mesh for the density of states): 27 s on 4 vCPUs (AMD EPYC)."]}}